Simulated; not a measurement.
{"formula": "Ge3N4", "space_group": "P6_3/m", "property": "relaxed structure and ground state", "method": {"name": "LAK", "program": "VASP 6.6.1", "in_general": "The crystal is relaxed with density functional theory in VASP, a plane-wave PAW code, using LAK, a meta-GGA functional, with spin. DFT starts from a learned potential's guess (PET-MAD or PET-OMat) where that lies near the starting structure, and from the starting structure too where the guess goes far. A few collinear magnetic orders are tried wherever a moment survives, and the relaxation keeps the starting symmetry unless such an order lowers it. All this is at 0 K, for perfectly ordered crystals, without zero-point energy, spin–orbit coupling, a Hubbard U or long-range dispersion forces. VASP gives the energies, forces and stresses, and our own optimiser moves the atoms and the cell, with the stress corrected for the finite cutoff."}, "values": {"volume_Å3_per_atom": 12.7, "density_g_per_cm3": 5.12, "formation_energy_eV_per_atom": -0.132, "band_gap_eV": 2.61, "least_direct_gap_eV": 2.61, "magnetic_order": "none"}, "structure": {"cell": {"a": 8.119, "c": 3.115}, "sites": [["Ge", "6h", 0.1728, 0.406, 0.25], ["N", "2c", "1/3", "2/3", 0.25], ["N", "6h", 0.331, 0.3015, 0.25]], "relaxed_in": "LAK", "starting_structure": "a calculated one from the Materials Project", "before_relaxation": {"space_group": "P6_3/m", "cell": {"a": 8.051, "c": 3.084}, "sites": [["Ge", "6h", 0.1709, 0.4063, 0.25], ["N", "2c", "1/3", "2/3", 0.25], ["N", "6h", 0.3304, 0.3031, 0.25]]}}, "notes_on_the_results": {"notes": ["Relaxed Ge₃N₄: space group P6_3/m, 14 atoms in the primitive cell, 12.70 Å³ per atom, 5.12 g/cm³", "Neighbours: Ge has 4 N (1 at 1.85 and 3 at 1.86 Å) [GeN₄ tetrahedron, angles 106 to 114°]. N1 has 3 Ge at 1.85 Å. N2 has 3 Ge at 1.86 Å. The shortest Ge–Ge distance is 3.12 Å.", "Formation energy: −0.132 eV per atom, from Ge (space group Fd-3m) and N₂ molecules.", "Magnetism: no moments survive from a start with parallel spins.", "Band gap (LAK): 2.61 eV, direct, at Γ."]}, "run_times": {"this_calculation": ["VASP, LAK single point, 2 runs (14 atoms): 7.0 min (160 k-points) and 7.2 min (54 k-points, spin-polarised, light settings) on 4 vCPUs (AMD EPYC).", "The learned potential PET-OMat, finite-difference Hessian to precondition DFT's relaxation (14 atoms): 10 s on 4 vCPUs (AMD EPYC).", "VASP, LAK relaxation (14 atoms, 54 k-points, 5 steps): 17 min on 4 vCPUs (AMD EPYC).", "VASP, LAK single point with band energies (14 atoms, 72 k-points, bands at 70 k-points): 18 min on 4 vCPUs (AMD EPYC).", "Together these used 3.2 vCPU-hours."]}}